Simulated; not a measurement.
{"formula": "C13H22O2", "space_group": "Cc", "property": "electric field gradients and quadrupole couplings", "method": {"name": "r²SCAN+rVV10", "program": "dft", "known_error": "In our tests on 74 crystals, 83 quadrupole couplings of various elements lay typically 10% from the measured ones, and within 25% four times in five, though small ones can be far off."}, "notes": ["The gradients are for atoms at rest. Vzz is the tensor's principal value of largest size. A coupling is the size of eQVzz/h, for the isotope's tabulated quadrupole moment Q (Stone, IAEA, INDC(NDS)-0833, 2021). A site's number counts its element's sites in the structure's order.", "Our tests had no ²H. Where water or a CH₃, NH₃ or NH₄ group turns, a measured coupling is an average, and can be far smaller.", "The remaining notes are on the crystal's structure and ground state.", "In a crystal of molecules, the gap in r²SCAN+rVV10 was typically 35 to 45% narrower than by G₀W₀ in our tests."], "caution": "Some of these results are doubtful; see the notes after them.", "structure": {"cell": {"a": 13.855, "b": 10.389, "c": 8.937, "beta": 116.56}, "sites": [["C", "4a", 0, 0.0894, 0], ["C", "4a", -0.0014, 0.1469, 0.1486], ["C", "4a", 0.0831, 0.3306, 0.8449], ["C", "4a", 0.2522, 0.3996, 0.6095], ["C", "4a", 0.2613, 0.16, 0.6188], ["C", "4a", 0.265, 0.2805, 0.3755], ["C", "4a", 0.2909, 0.1584, 0.305], ["C", "4a", 0.3019, 0.2805, 0.5654], ["C", "4a", 0.4104, 0.131, 0.361], ["C", "4a", 0.4094, 0.2252, 0.0999], ["C", "4a", 0.4213, 0.2956, 0.6753], ["C", "4a", 0.468, 0.2225, 0.2916], ["C", "4a", 0.4857, 0.3592, 0.3543], ["H", "4a", 0.0245, -0.0117, 0.0172], ["H", "4a", 0.075, 0.1337, 0.2601], ["H", "4a", 0.0969, 0.4437, 0.6786], ["H", "4a", 0.124, 0.3384, 0.9817], ["H", "4a", 0.1287, 0.2631, 0.8064], ["H", "4a", 0.1098, 0.4381, 0.4279], ["H", "4a", 0.1738, 0.1515, 0.5472], ["H", "4a", 0.1773, 0.2931, 0.3152], ["H", "4a", 0.2485, 0.1627, 0.1682], ["H", "4a", 0.2557, 0.0751, 0.3378], ["H", "4a", 0.2807, 0.1653, 0.7515], ["H", "4a", 0.2784, 0.4869, 0.5688], ["H", "4a", 0.2824, 0.4049, 0.7456], ["H", "4a", 0.2984, 0.0727, 0.6004], ["H", "4a", 0.2978, 0.365, 0.3419], ["H", "4a", 0.3317, 0.2743, 0.054], ["H", "4a", 0.3957, 0.1274, 0.0492], ["H", "4a", 0.4179, 0.0345, 0.318], ["H", "4a", 0.4458, 0.264, 0.8034], ["H", "4a", 0.4542, 0.1286, 0.4974], ["H", "4a", 0.4583, 0.2762, 0.051], ["H", "4a", 0.4965, 0.4256, 0.2689], ["O", "4a", 0.0827, 0.4543, 0.7768], ["O", "4a", 0.1375, 0.3949, 0.5376]], "relaxed_in": "r²SCAN+rVV10", "starting_structure": "a measured one from the Crystallography Open Database"}, "values": {"sites": {"C1": {"Vzz_1e21_V_per_m2": 2.23, "asymmetry": 0.6}, "C2": {"Vzz_1e21_V_per_m2": 2.25, "asymmetry": 0.57}, "C3": {"Vzz_1e21_V_per_m2": 3.58, "asymmetry": 0.25}, "C4": {"Vzz_1e21_V_per_m2": 3.63, "asymmetry": 0.24}, "C5": {"Vzz_1e21_V_per_m2": 0.52, "asymmetry": 0.24}, "C6": {"Vzz_1e21_V_per_m2": -0.75, "asymmetry": 0.85}, "C7": {"Vzz_1e21_V_per_m2": -0.47, "asymmetry": 0.71}, "C8": {"Vzz_1e21_V_per_m2": -0.31, "asymmetry": 0.11}, "C9": {"Vzz_1e21_V_per_m2": -0.78, "asymmetry": 0.85}, "C10": {"Vzz_1e21_V_per_m2": 0.45, "asymmetry": 0.2}, "C11": {"Vzz_1e21_V_per_m2": 2.6, "asymmetry": 0.47}, "C12": {"Vzz_1e21_V_per_m2": -0.32, "asymmetry": 0.29}, "C13": {"Vzz_1e21_V_per_m2": 2.65, "asymmetry": 0.45}, "H1": {"Vzz_1e21_V_per_m2": 2.81, "asymmetry": 0.08, "isotope": "2H", "quadrupole_coupling_size_MHz": 0.194, "highest_NQR_line_MHz": 0.149}, "H2": {"Vzz_1e21_V_per_m2": 2.82, "asymmetry": 0.07, "isotope": "2H", "quadrupole_coupling_size_MHz": 0.195, "highest_NQR_line_MHz": 0.15}, "H3": {"Vzz_1e21_V_per_m2": 3.0, "asymmetry": 0.16, "isotope": "2H", "quadrupole_coupling_size_MHz": 0.207, "highest_NQR_line_MHz": 0.164}, "H4": {"Vzz_1e21_V_per_m2": 2.63, "asymmetry": 0.07, "isotope": "2H", "quadrupole_coupling_size_MHz": 0.182, "highest_NQR_line_MHz": 0.14}, "H5": {"Vzz_1e21_V_per_m2": 2.64, "asymmetry": 0.07, "isotope": "2H", "quadrupole_coupling_size_MHz": 0.183, "highest_NQR_line_MHz": 0.14}, "H6": {"Vzz_1e21_V_per_m2": 3.06, "asymmetry": 0.14, "isotope": "2H", "quadrupole_coupling_size_MHz": 0.211, "highest_NQR_line_MHz": 0.166}, "H7": {"Vzz_1e21_V_per_m2": 2.82, "asymmetry": 0.03, "isotope": "2H", "quadrupole_coupling_size_MHz": 0.195, "highest_NQR_line_MHz": 0.148}, "H8": {"Vzz_1e21_V_per_m2": 2.7, "asymmetry": 0.03, "isotope": "2H", "quadrupole_coupling_size_MHz": 0.187, "highest_NQR_line_MHz": 0.142}, "H9": {"Vzz_1e21_V_per_m2": 2.73, "asymmetry": 0.03, "isotope": "2H", "quadrupole_coupling_size_MHz": 0.189, "highest_NQR_line_MHz": 0.143}, "H10": {"Vzz_1e21_V_per_m2": 2.74, "asymmetry": 0.03, "isotope": "2H", "quadrupole_coupling_size_MHz": 0.189, "highest_NQR_line_MHz": 0.143}, "H11": {"Vzz_1e21_V_per_m2": 2.79, "asymmetry": 0.03, "isotope": "2H", "quadrupole_coupling_size_MHz": 0.193, "highest_NQR_line_MHz": 0.146}, "H12": {"Vzz_1e21_V_per_m2": 2.64, "asymmetry": 0.07, "isotope": "2H", "quadrupole_coupling_size_MHz": 0.183, "highest_NQR_line_MHz": 0.14}, "H13": {"Vzz_1e21_V_per_m2": 2.65, "asymmetry": 0.07, "isotope": "2H", "quadrupole_coupling_size_MHz": 0.183, "highest_NQR_line_MHz": 0.141}, "H14": {"Vzz_1e21_V_per_m2": 2.84, "asymmetry": 0.02, "isotope": "2H", "quadrupole_coupling_size_MHz": 0.196, "highest_NQR_line_MHz": 0.148}, "H15": {"Vzz_1e21_V_per_m2": 2.76, "asymmetry": 0.04, "isotope": "2H", "quadrupole_coupling_size_MHz": 0.19, "highest_NQR_line_MHz": 0.145}, "H16": {"Vzz_1e21_V_per_m2": 2.82, "asymmetry": 0.02, "isotope": "2H", "quadrupole_coupling_size_MHz": 0.195, "highest_NQR_line_MHz": 0.147}, "H17": {"Vzz_1e21_V_per_m2": 2.79, "asymmetry": 0.02, "isotope": "2H", "quadrupole_coupling_size_MHz": 0.193, "highest_NQR_line_MHz": 0.146}, "H18": {"Vzz_1e21_V_per_m2": 2.71, "asymmetry": 0.02, "isotope": "2H", "quadrupole_coupling_size_MHz": 0.187, "highest_NQR_line_MHz": 0.142}, "H19": {"Vzz_1e21_V_per_m2": 2.81, "asymmetry": 0.08, "isotope": "2H", "quadrupole_coupling_size_MHz": 0.194, "highest_NQR_line_MHz": 0.15}, "H20": {"Vzz_1e21_V_per_m2": 2.72, "asymmetry": 0.04, "isotope": "2H", "quadrupole_coupling_size_MHz": 0.188, "highest_NQR_line_MHz": 0.143}, "H21": {"Vzz_1e21_V_per_m2": 2.8, "asymmetry": 0.04, "isotope": "2H", "quadrupole_coupling_size_MHz": 0.193, "highest_NQR_line_MHz": 0.147}, "H22": {"Vzz_1e21_V_per_m2": 2.81, "asymmetry": 0.08, "isotope": "2H", "quadrupole_coupling_size_MHz": 0.195, "highest_NQR_line_MHz": 0.15}, "O1": {"Vzz_1e21_V_per_m2": -15.6, "asymmetry": 0.96, "Vzz_axis": "at 88° to the line to its nearest atom, an H", "isotope": "17O", "quadrupole_coupling_size_MHz": 9.68, "highest_NQR_line_MHz": 2.58}, "O2": {"Vzz_1e21_V_per_m2": 14.9, "asymmetry": 1.0, "isotope": "17O", "quadrupole_coupling_size_MHz": 9.25, "highest_NQR_line_MHz": 2.45}}}, "ground_state": {"method": "r²SCAN+rVV10", "program": "dft", "energy_above_hull_meV_per_atom": 139, "magnetic_order": "none"}, "notes_on_the_results": {"notes": ["By Löwdin's projections, O1's p orbital along the axis of Vzz holds 1.91 electrons, and the two across it 1.50 each on average; O2's p orbital along the axis of Vzz holds 1.35 electrons, and the two across it 1.78 each on average. These counts move charge from anions to cations, so they compare only between sites with like neighbours, and to about 0.03 electron. In our tests such counts followed large changes of a gradient, but not always those of about 10%.", "Where the asymmetry is near 1, Vzz's sign and axis say little.", "The remaining notes are on the crystal's structure and ground state.", "Its volume ends 6% smaller than in the measured structure from which it began. The calculation leaves out thermal and zero-point expansion."]}, "run_times": {"this_property": ["r²SCAN+rVV10 single point with electric field gradients (74 atoms, 72 k-points): 26 s on 16 vCPUs (AMD EPYC).", "r²SCAN+rVV10 single point (74 atoms, 72 k-points): 37 s on 16 vCPUs (AMD EPYC).", "Together these used 17 vCPU-minutes."]}}